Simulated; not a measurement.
{"formula": "CsSbS2", "space_group": "P2_1/c", "property": "Seebeck coefficient against doping and temperature", "of": {"carriers": "holes"}, "method": {"name": "Boltzmann equation at a constant relaxation time, on HSE06's bands with spin–orbit coupling, as our own script fitted them to its levels and r²SCAN's", "program": "The DFT code and BoltzTraP2 26.3.1", "known_error": "In our only tests with gaps over 1 eV in r²SCAN, on three oxides and TiCoSb, whose gaps reach 2.2 eV, it fell short of all 14 measured coefficients, typically by a third. Our checks add no k-points between the lines that a note describes, so a value can occasionally be off by several times what they show, above all where many bands cross near an edge, as in a supercell."}, "notes": ["Each mass is that of one parabolic band with as many holes and the same conductivity or Seebeck coefficient.", "The values without an axis are for grains of all orientations side by side. In so low a symmetry the axes are the conductivity's principal ones, which are found anew at each doping and temperature.", "While one sign of carrier conducts, the coefficient depends on how the relaxation time changes with energy, and not on its length. The second set of values has scattering in proportion to the density of states, which in doped crystals missed measurements by more, nearly always falling short, and sometimes had the wrong sign.", "The highest power factor is sought among the dopings of 10¹⁷ to 10²¹ per cm³ that give the coefficient the carriers' own sign, and leave the Fermi level within 0.5 eV of the gap.", "Doping only moves the Fermi level in the static crystal's bands, which is crude at 10²¹ per cm³. Phonon drag and polarons are left out, and whether the crystal can be so doped or so heated isn't calculated.", "The remaining notes are on the crystal's structure and ground state.", "The gap in r²SCAN+rVV10 is typically 20 to 30% too narrow, by our tests."], "values": {"net_doping_per_cm3": [1e+18, 1e+19, 1e+20, 1e+21], "seebeck_coefficient_microvolt_per_K": {"300 K": [724, 525, 328, 134], "600 K": [771, 572, 374, 172], "900 K": [791, 592, 394, 192]}, "seebeck_coefficient_with_scattering_by_density_of_states_microvolt_per_K": {"300 K": [680, 482, 290, 126], "600 K": [768, 569, 372, 180], "900 K": [803, 604, 406, 209]}, "seebeck_coefficient_by_axis_microvolt_per_K": {"best conducting": {"300 K": [722, 524, 326, 136], "600 K": [774, 576, 378, 177], "900 K": [796, 598, 399, 198]}, "second": {"300 K": [730, 532, 334, 136], "600 K": [770, 572, 373, 170], "900 K": [787, 589, 390, 187]}, "third": {"300 K": [706, 508, 310, 115], "600 K": [755, 557, 358, 158], "900 K": [778, 579, 381, 179]}}, "conductivity_over_relaxation_time_1e18_per_ohm_m_s": {"300 K": [0.014, 0.14, 1.3, 12], "600 K": [0.011, 0.11, 1.1, 9.9], "900 K": [0.0089, 0.089, 0.89, 8.3]}, "conductivity_over_relaxation_time_by_axis_1e18_per_ohm_m_s": {"best conducting": {"300 K": [0.02, 0.2, 2.0, 18], "600 K": [0.016, 0.16, 1.6, 15], "900 K": [0.014, 0.14, 1.3, 13]}, "second": {"300 K": [0.017, 0.17, 1.7, 16], "600 K": [0.013, 0.13, 1.3, 12], "900 K": [0.011, 0.11, 1.1, 10]}, "third": {"300 K": [0.0042, 0.042, 0.41, 3.3], "600 K": [0.0029, 0.029, 0.28, 2.5], "900 K": [0.0022, 0.022, 0.22, 2.0]}}, "fermi_level_below_the_valence_band_top_eV": {"300 K": [-0.15, -0.09, -0.03, 0.04], "600 K": [-0.36, -0.24, -0.12, 0.01], "900 K": [-0.58, -0.4, -0.22, -0.03]}, "conductivity_mass_in_electron_masses": {"300 K": [2.1, 2.1, 2.1, 2.3], "600 K": [2.6, 2.6, 2.6, 2.8], "900 K": [3.2, 3.2, 3.2, 3.4]}, "seebeck_mass_in_electron_masses": {"300 K": [5.9, 5.9, 5.9, 5.2], "600 K": [4.3, 4.3, 4.2, 3.8], "900 K": [3.3, 3.3, 3.3, 3.0]}, "highest_power_factor_over_relaxation_time_1e10_W_per_m_K2_s": {"300 K": 24, "600 K": 30, "900 K": 30}, "doping_at_that_power_factor_per_cm3": {"300 K": 6e+20, "600 K": 8e+20, "900 K": 1e+21}, "seebeck_coefficient_at_that_power_factor_microvolt_per_K": {"300 K": 179, "600 K": 190, "900 K": 195}, "gap_of_these_bands_eV": 2.6}, "structure": {"cell": {"a": 7.539, "b": 9.802, "c": 7.121, "beta": 102.32}, "sites": [["Cs", "4e", 0.1564, 0.0688, 0.2896], ["Sb", "4e", 0.4059, 0.6675, 0.3617], ["S", "4e", 0.1849, 0.7452, 0.547], ["S", "4e", 0.3174, 0.0655, 0.8019]], "relaxed_in": "r²SCAN+rVV10", "starting_structure": "a measured one from the Crystallography Open Database"}, "ground_state": {"method": "r²SCAN+rVV10", "program": "dft", "energy_above_hull_meV_per_atom": 0, "magnetic_order": "none"}, "notes_on_the_results": {"notes": ["The bands are r²SCAN's, corrected by a fit to HSE06's own levels at 36 k-points. Near the edges the fit misses a point that is left out of it by about 6 meV, on average.", "The bands have a gap of 2.60 eV, against a gap of 2.16 eV in r²SCAN with spin–orbit coupling.", "Within 0.3 eV of their top, the valence bands have maxima at a point near k = (0.02, 0, 0.38) (2 valleys), at the zone-boundary point k = (0.5, 0.5, 0) (one valley, shared by 2 bands, 0.02 eV lower), at a point near k = (0.29, 0, 0.4) (2 valleys, 0.22 eV lower) and at the zone-boundary point k = (0.5, 0, −0.5) (one valley, 0.24 eV lower). Here k is in the reciprocal axes of the conventional cell. Valleys with a barrier of under 15 meV between them count as one. Where two bands cross, the interpolation can make the crossing look like a valley.", "The sums count the calculated bands' states within 1.2 eV of the band edges, with BoltzTraP2's limit on the Fermi function's argument (fd._FD_XMAX) set to 60. For the second set, our script finds the mean squared velocity at each energy in bins of 0.005 meV, on up to eight randomly shifted k-meshes.", "BoltzTraP2 interpolated the bands from 608 k-points that symmetry leaves distinct, and misses further points near the edges by about 1 meV. The crystal's lattice planes lie up to 9.8 Å apart, so each k-point near a band edge was put on a line of 12 across the zone, at right angles to those planes. As a check, the sums were repeated with lines of half as many, and with a Fourier series that is smoother from one line to the next, each time with other random shifts. That changes the given tables of Seebeck coefficients and conductivities by 5% or less, with a coefficient's size taken as at least 86 μV/K and at most 500."]}, "run_times": {"this_property": ["r²SCAN single point (16 atoms, 20 k-points): 7 s on 4 vCPUs (AMD EPYC).", "r²SCAN single point (16 atoms, 90 k-points): 12 s on 16 vCPUs (Intel Xeon).", "r²SCAN single point with band energies, 2 runs (16 atoms, 20 k-points): 7 s (bands at 61 k-points) and 12 s (bands at 66 k-points) on 16 vCPUs.", "r²SCAN single point with band energies (16 atoms, 20 k-points, bands at 15 k-points): 11 s on 4 vCPUs (AMD EPYC).", "r²SCAN+SOC single point with band energies, 8 runs (16 atoms, 20 k-points): from 12 s (bands at 10 k-points) to 2.0 min (bands at 54 k-points) on 16 vCPUs, summing to 8.3 min.", "Gaussian-process model of a hybrid's correction to the bands, 3 runs: 2 s each on 4 vCPUs (AMD EPYC), summing to 6 s.", "HSE06+SOC single point with band energies, 2 runs (16 atoms, 8 k-points, light settings): 1.8 min (bands at 12 k-points) and 2.7 min (bands at 18 k-points) on 32 vCPUs.", "r²SCAN+SOC single point with band energies, 4 runs (16 atoms, 20 k-points): from 56 s (bands at 77 k-points) to 86 s (bands at 78 k-points) on 16 vCPUs (Intel Xeon), summing to 4.8 min.", "BoltzTraP2, band interpolation and Boltzmann transport, 3 runs (16 atoms, 15 bands): from 18 s to 18 s (both of those: 608 irreducible k-points) on 4 vCPUs (AMD EPYC), summing to 54 s.", "BoltzTraP2, band interpolation and search for valleys (16 atoms, 15 bands, 304 irreducible k-points): 4 s on 4 vCPUs (AMD EPYC).", "Together these used 6.1 vCPU-hours."]}}